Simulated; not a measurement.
{"formula": "YScSb2", "space_group": "P4/mmm", "property": "Mössbauer parameters", "of": {"nucleus": "121Sb"}, "method": {"name": "r²SCAN+rVV10", "program": "dft", "known_error": "In our tests its isomer shifts missed 16 measured ones by 0.5 mm/s on average, and its quadrupole couplings missed 83 measured ones of various elements, three of them Sb's, by 10% in the median."}, "notes": ["The parameters are for atoms at rest. Velocities are for the γ ray of 37.13 keV. The coupling is eQVzz, for the ground level's tabulated quadrupole moment Q of −543 mb (Stone, IAEA, INDC(NDS)-0833, 2021). A site's number counts its element's sites in the structure's order.", "The isomer shift is against InSb, from the density at the nucleus by a straight line that is fitted to the measured shifts of 16 sites. In our tests that line put InSb itself at +0.47 mm/s, and not at zero. How well it ranks similar crystals hasn't been tested.", "Spin–orbit coupling is left out, which can move the gradients at and beside Sb. In our tests it moved some heavy elements' by next to nothing, and Bi's in Bi₂Se₃ by over half."], "caution": "The crystal's structure or ground state is in some doubt; see the notes after the results.", "structure": {"cell": {"a": 4.269, "c": 6.035}, "sites": [["Y", "1a", 0, 0, 0], ["Sc", "1d", 0.5, 0.5, 0.5], ["Sb", "1b", 0, 0, 0.5], ["Sb", "1c", 0.5, 0.5, 0]], "relaxed_in": "r²SCAN+rVV10", "starting_structure": "a calculated one from the Alexandria database"}, "values": {"sites": {"Sb1": {"isomer_shift_mm_per_s": 1.32, "quadrupole_coupling_mm_per_s": 3.22, "Vzz_1e21_V_per_m2": -7.33, "asymmetry": 0, "Vzz_axis": "along c (towards a neighbouring Y)"}, "Sb2": {"isomer_shift_mm_per_s": 1.37, "quadrupole_coupling_mm_per_s": -3.26, "Vzz_1e21_V_per_m2": 7.44, "asymmetry": 0, "Vzz_axis": "along c (towards a neighbouring Sc)"}}, "mean_isomer_shift_mm_per_s": 1.34}, "ground_state": {"method": "r²SCAN+rVV10", "program": "dft", "energy_above_hull_meV_per_atom": 39, "magnetic_order": "none"}, "notes_on_the_results": {"notes": ["By Löwdin's projections, Sb1's valence shell holds 1.59 s and 4.07 p electrons, of which the p orbital along the axis of Vzz holds 1.36 electrons, and the two across it 1.35 each on average; Sb2's valence shell holds 1.54 s and 4.02 p electrons, of which the p orbital along the axis of Vzz holds 1.33 electrons, and the two across it 1.34 each on average. These counts move charge from anions to cations, so they compare only between sites with like neighbours, and to about 0.03 electron. In our tests an imbalance of under 0.2 electron followed the gradient poorly. In a few test crystals an s electron was worth about −19 mm/s of shift, and a p electron +1.", "The remaining notes are on the crystal's structure and ground state.", "Another structure of this formula, one from Alexandria in space group R-3m, lies 29 meV per atom below the crystal."]}, "run_times": {"this_property": ["r²SCAN+rVV10 single point with electric field gradients, 2 runs (4 atoms): 8 s (3,528 k-points) and 14 s (8,788 k-points) on 16 vCPUs (Intel Xeon).", "r²SCAN+rVV10 single point (4 atoms, 1,936 k-points): 16 s on 4 vCPUs (Intel Xeon).", "Together these used 6.9 vCPU-minutes."]}}